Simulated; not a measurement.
{"formula": "Ba3Au2Ga2", "space_group": "Immm", "property": "Bader charges", "method": {"name": "r²SCAN, with Bader's analysis of the density", "program": "our DFT code", "known_error": "In our tests on over 100 crystals, our DFT code's and VASP's mean charges of an element differed by 0.01 e in the median, and by about 0.3 e at most, in perchlorates, where our DFT code's match a calculation with all the electrons."}, "notes": ["Sites are numbered by element in the order of the structure's list, and are given only where an element's atoms differ by 0.05 e or more.", "A Bader charge is not an oxidation state: in a salt it's usually smaller, and in an alloy it also counts how the atoms share the space.", "Our own script averages the atoms' charges, and gives any maximum of the density on a bond between two like atoms of a non-metal or metalloid to those atoms.", "Electrons between the atoms, as in an electride, count as an atom's unless the density has a maximum there.", "The values leave out spin–orbit coupling."], "structure": {"cell": {"a": 4.697, "b": 4.932, "c": 19.165}, "sites": [["Ba", "2a", 0, 0, 0], ["Ba", "4j", 0.5, 0, 0.1836], ["Au", "4j", 0.5, 0, 0.3669], ["Ga", "4i", 0, 0, 0.4353]], "relaxed_in": "r²SCAN", "starting_structure": "a calculated one from the Alexandria database"}, "values": {"mean_charges_e": {"Ba": 1.19, "Au": -1.37, "Ga": -0.41}, "charges_of_unlike_sites_e": {"Ba1": 1.25, "Ba2": 1.16}, "mean_basin_volumes_Å3": {"Ba": 31.0, "Au": 38.8, "Ga": 25.7}}, "ground_state": {"method": "r²SCAN", "program": "our DFT code", "energy_above_hull_meV_per_atom": 57, "magnetic_order": "none"}, "run_times": {"this_property": ["Our DFT code, r²SCAN single point with Bader charges (7 atoms, 480 k-points): 30 s on 4 vCPUs (AMD EPYC)."]}}